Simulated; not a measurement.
{"series": "dissociative adsorption, as the face changes (reaction: NH₂N(CH₃)₂(g) → NH₂* + N(CH₃)₂*; crystal: AlN; cover of the other sites: none)", "what_changes": "the face", "about": "These values are gathered from the members' own records, and the series may have further members that aren't given here. A pair of members is compared in the methods that have both. The methods disagree on it if two put it in opposite orders, each by more than any stated margin, and it's otherwise too close to tell if one is within that margin. Signs are counted likewise. A percentage is null where the mean size is within the margin. Agreement between methods doesn't show that they're right.", "quantities": [{"quantity": "the barrier from the lowest earlier minimum on the surface to the saddle, in eV", "methods_and_checks": ["Plane-wave PAW DFT on slabs in VASP 6.6.1, with no zero-point terms. A learned potential proposed the structures, r²SCAN+rVV10 converged them, and any other method is a single point on those. This sort of step missed our check against measurements. Against 3 measured activation energies of hydrides' and HCl's sticking on Si(001) and Ge(001), with zero-point terms added and the lowest of our mechanisms for each, r²SCAN+rVV10 was off by 0.33 eV on average (98% of their mean size), and too low in each. On the same structures the error was 0.26 eV (77%) in HSE06-D3(BJ), 0.21 eV (62%) in rev-vdW-DF2, 0.19 eV (57%) in RPBE. An apparent activation energy of sticking is only a rough measure of the saddle's energy from the gas. These checks, and any counts of repeated searches, are from calculations in our DFT code, another code. On our DFT code's structures for 81 cases, VASP's barriers and energies differed from that code's by a mean 0.016 eV in r²SCAN+rVV10 (1.4% of their mean size), by 0.009 eV or less in HSE06-D3(BJ) and RPBE (under 1%), and by 0.031 eV in rev-vdW-DF2 (3%). In the 38 quickest of 64 cases that were repeated whole, r²SCAN+rVV10's values differed by a median 0.013 eV (1%). But three of those searches ended with another path or site, and had values up to fourfold, or 1.5 eV, apart. RPBE has no dispersion term, so can put a state that dispersion binds, as it does a large adsorbed molecule, far too high. The methods' agreement is therefore also counted without it."], "members": [{"member": "(0001)-2×2 with metal adatoms, at an adatom and the nearest rest atom (bare Al and bare Al)", "r²SCAN+rVV10": 0.43, "HSE06-D3(BJ)": 0.72, "rev-vdW-DF2": 0.42, "RPBE": 0.4}, {"member": "(10-10), at two bonded surface atoms (bare Al and bare N)", "note": "Its own record lists a doubt.", "r²SCAN+rVV10": 2.99, "HSE06-D3(BJ)": 3.34, "rev-vdW-DF2": 2.93, "RPBE": 2.85}, {"member": "(11-20), at two bonded surface atoms (bare Al and bare N)", "note": "Its value was withheld."}], "agreement": {"margin": 0.03, "all methods but RPBE": {"on_each_member's_sign": {"agree": 2, "disagree": 0}, "on_each_pair's_order": {"agree": 1, "disagree": 0}}, "all methods": {"on_each_member's_sign": {"agree": 2, "disagree": 0}, "on_each_pair's_order": {"agree": 1, "disagree": 0}}, "HSE06-D3(BJ) against r²SCAN+rVV10": {"on_each_member's_sign": {"agree": 2, "disagree": 0}, "on_each_pair's_order": {"agree": 1, "disagree": 0}, "mean_difference": 0.32, "mean_absolute_difference_as_percent_of_the_mean_size": 18.7, "mean_absolute_difference_in_changes_between_members_as_percent_of_their_mean_size": 2.3}, "rev-vdW-DF2 against r²SCAN+rVV10": {"on_each_member's_sign": {"agree": 2, "disagree": 0}, "on_each_pair's_order": {"agree": 1, "disagree": 0}, "mean_difference": -0.035, "mean_absolute_difference_as_percent_of_the_mean_size": 2.0, "mean_absolute_difference_in_changes_between_members_as_percent_of_their_mean_size": 2.0}, "RPBE against r²SCAN+rVV10": {"on_each_member's_sign": {"agree": 2, "disagree": 0}, "on_each_pair's_order": {"agree": 1, "disagree": 0}, "mean_difference": -0.085, "mean_absolute_difference_as_percent_of_the_mean_size": 5.0, "mean_absolute_difference_in_changes_between_members_as_percent_of_their_mean_size": 4.3}}}, {"quantity": "the largest rise on the whole way from the reactants to the products, any desorption included, in eV", "methods_and_checks": ["Plane-wave PAW DFT on slabs in VASP 6.6.1, with no zero-point terms. A learned potential proposed the structures, r²SCAN+rVV10 converged them, and any other method is a single point on those. This sort of step missed our check against measurements. Against 3 measured activation energies of hydrides' and HCl's sticking on Si(001) and Ge(001), with zero-point terms added and the lowest of our mechanisms for each, r²SCAN+rVV10 was off by 0.33 eV on average (98% of their mean size), and too low in each. On the same structures the error was 0.26 eV (77%) in HSE06-D3(BJ), 0.21 eV (62%) in rev-vdW-DF2, 0.19 eV (57%) in RPBE. An apparent activation energy of sticking is only a rough measure of the saddle's energy from the gas. These checks, and any counts of repeated searches, are from calculations in our DFT code, another code. On our DFT code's structures for 81 cases, VASP's barriers and energies differed from that code's by a mean 0.016 eV in r²SCAN+rVV10 (1.4% of their mean size), by 0.009 eV or less in HSE06-D3(BJ) and RPBE (under 1%), and by 0.031 eV in rev-vdW-DF2 (3%). In the 38 quickest of 64 cases that were repeated whole, r²SCAN+rVV10's values differed by a median 0.013 eV (1%). But three of those searches ended with another path or site, and had values up to fourfold, or 1.5 eV, apart. RPBE has no dispersion term, so can put a state that dispersion binds, as it does a large adsorbed molecule, far too high. The methods' agreement is therefore also counted without it."], "members": [{"member": "(0001)-2×2 with metal adatoms, at an adatom and the nearest rest atom (bare Al and bare Al)", "r²SCAN+rVV10": 0.43, "HSE06-D3(BJ)": 0.72, "rev-vdW-DF2": 0.42, "RPBE": 0.4}, {"member": "(10-10), at two bonded surface atoms (bare Al and bare N)", "note": "Its own record lists a doubt.", "r²SCAN+rVV10": 2.99, "HSE06-D3(BJ)": 3.34, "rev-vdW-DF2": 2.93, "RPBE": 2.85}, {"member": "(11-20), at two bonded surface atoms (bare Al and bare N)", "note": "Its value was withheld."}], "agreement": {"margin": 0.03, "all methods but RPBE": {"on_each_member's_sign": {"agree": 2, "disagree": 0}, "on_each_pair's_order": {"agree": 1, "disagree": 0}}, "all methods": {"on_each_member's_sign": {"agree": 2, "disagree": 0}, "on_each_pair's_order": {"agree": 1, "disagree": 0}}, "HSE06-D3(BJ) against r²SCAN+rVV10": {"on_each_member's_sign": {"agree": 2, "disagree": 0}, "on_each_pair's_order": {"agree": 1, "disagree": 0}, "mean_difference": 0.32, "mean_absolute_difference_as_percent_of_the_mean_size": 18.7, "mean_absolute_difference_in_changes_between_members_as_percent_of_their_mean_size": 2.3}, "rev-vdW-DF2 against r²SCAN+rVV10": {"on_each_member's_sign": {"agree": 2, "disagree": 0}, "on_each_pair's_order": {"agree": 1, "disagree": 0}, "mean_difference": -0.035, "mean_absolute_difference_as_percent_of_the_mean_size": 2.0, "mean_absolute_difference_in_changes_between_members_as_percent_of_their_mean_size": 2.0}, "RPBE against r²SCAN+rVV10": {"on_each_member's_sign": {"agree": 2, "disagree": 0}, "on_each_pair's_order": {"agree": 1, "disagree": 0}, "mean_difference": -0.085, "mean_absolute_difference_as_percent_of_the_mean_size": 5.0, "mean_absolute_difference_in_changes_between_members_as_percent_of_their_mean_size": 4.3}}}, {"quantity": "the saddle's energy from the gas, in eV", "methods_and_checks": ["Plane-wave PAW DFT on slabs in VASP 6.6.1, with no zero-point terms. A learned potential proposed the structures, r²SCAN+rVV10 converged them, and any other method is a single point on those. This sort of step missed our check against measurements. Against 3 measured activation energies of hydrides' and HCl's sticking on Si(001) and Ge(001), with zero-point terms added and the lowest of our mechanisms for each, r²SCAN+rVV10 was off by 0.33 eV on average (98% of their mean size), and too low in each. On the same structures the error was 0.26 eV (77%) in HSE06-D3(BJ), 0.21 eV (62%) in rev-vdW-DF2, 0.19 eV (57%) in RPBE. An apparent activation energy of sticking is only a rough measure of the saddle's energy from the gas. These checks, and any counts of repeated searches, are from calculations in our DFT code, another code. On our DFT code's structures for 81 cases, VASP's barriers and energies differed from that code's by a mean 0.016 eV in r²SCAN+rVV10 (1.4% of their mean size), by 0.009 eV or less in HSE06-D3(BJ) and RPBE (under 1%), and by 0.031 eV in rev-vdW-DF2 (3%). In the 38 quickest of 64 cases that were repeated whole, r²SCAN+rVV10's values differed by a median 0.013 eV (1%). But three of those searches ended with another path or site, and had values up to fourfold, or 1.5 eV, apart. RPBE has no dispersion term, so can put a state that dispersion binds, as it does a large adsorbed molecule, far too high. The methods' agreement is therefore also counted without it."], "members": [{"member": "(0001)-2×2 with metal adatoms, at an adatom and the nearest rest atom (bare Al and bare Al)", "r²SCAN+rVV10": -1.39, "HSE06-D3(BJ)": -1.15, "rev-vdW-DF2": -1.24, "RPBE": -0.31}, {"member": "(10-10), at two bonded surface atoms (bare Al and bare N)", "note": "Its own record lists a doubt.", "r²SCAN+rVV10": 0.16, "HSE06-D3(BJ)": 0.51, "rev-vdW-DF2": 0.27, "RPBE": 1.29}, {"member": "(11-20), at two bonded surface atoms (bare Al and bare N)", "note": "Its own record lists a doubt. Its reaction energy is for the product in which NH₂ goes to the Al atom and N(CH₃)₂ to the N atom, and its other values are for a path on which NH₂ goes to the N atom and N(CH₃)₂ to the Al atom.", "r²SCAN+rVV10": -0.54, "HSE06-D3(BJ)": -0.13, "rev-vdW-DF2": -0.41, "RPBE": 0.56}], "agreement": {"margin": 0.03, "all methods but RPBE": {"on_each_member's_sign": {"agree": 3, "disagree": 0}, "on_each_pair's_order": {"agree": 3, "disagree": 0}}, "all methods": {"on_each_member's_sign": {"agree": 2, "disagree": 1}, "on_each_pair's_order": {"agree": 3, "disagree": 0}}, "HSE06-D3(BJ) against r²SCAN+rVV10": {"on_each_member's_sign": {"agree": 3, "disagree": 0}, "on_each_pair's_order": {"agree": 3, "disagree": 0}, "mean_difference": 0.333, "mean_absolute_difference_as_percent_of_the_mean_size": 47.8, "mean_absolute_difference_in_changes_between_members_as_percent_of_their_mean_size": 11.0}, "rev-vdW-DF2 against r²SCAN+rVV10": {"on_each_member's_sign": {"agree": 3, "disagree": 0}, "on_each_pair's_order": {"agree": 3, "disagree": 0}, "mean_difference": 0.13, "mean_absolute_difference_as_percent_of_the_mean_size": 18.7, "mean_absolute_difference_in_changes_between_members_as_percent_of_their_mean_size": 2.6}, "RPBE against r²SCAN+rVV10": {"on_each_member's_sign": {"agree": 2, "disagree": 1}, "on_each_pair's_order": {"agree": 3, "disagree": 0}, "mean_difference": 1.1, "mean_absolute_difference_as_percent_of_the_mean_size": 158.4, "mean_absolute_difference_in_changes_between_members_as_percent_of_their_mean_size": 3.2}}}, {"quantity": "the adsorption energy, in eV", "methods_and_checks": ["Plane-wave PAW DFT on slabs in VASP 6.6.1, with no zero-point terms. A learned potential proposed the structures, r²SCAN+rVV10 converged them, and any other method is a single point on those. This sort of step missed our check against measurements. Against 3 measured activation energies of hydrides' and HCl's sticking on Si(001) and Ge(001), with zero-point terms added and the lowest of our mechanisms for each, r²SCAN+rVV10 was off by 0.33 eV on average (98% of their mean size), and too low in each. On the same structures the error was 0.26 eV (77%) in HSE06-D3(BJ), 0.21 eV (62%) in rev-vdW-DF2, 0.19 eV (57%) in RPBE. An apparent activation energy of sticking is only a rough measure of the saddle's energy from the gas. These checks, and any counts of repeated searches, are from calculations in our DFT code, another code. On our DFT code's structures for 81 cases, VASP's barriers and energies differed from that code's by a mean 0.016 eV in r²SCAN+rVV10 (1.4% of their mean size), by 0.009 eV or less in HSE06-D3(BJ) and RPBE (under 1%), and by 0.031 eV in rev-vdW-DF2 (3%). In the 38 quickest of 64 cases that were repeated whole, r²SCAN+rVV10's values differed by a median 0.013 eV (1%). But three of those searches ended with another path or site, and had values up to fourfold, or 1.5 eV, apart. RPBE has no dispersion term, so can put a state that dispersion binds, as it does a large adsorbed molecule, far too high. The methods' agreement is therefore also counted without it."], "members": [{"member": "(0001)-2×2 with metal adatoms, at an adatom and the nearest rest atom (bare Al and bare Al)", "r²SCAN+rVV10": -1.82, "HSE06-D3(BJ)": -1.87, "rev-vdW-DF2": -1.66, "RPBE": -0.71}, {"member": "(10-10), at two bonded surface atoms (bare Al and bare N)", "note": "Its own record lists a doubt.", "r²SCAN+rVV10": -2.83, "HSE06-D3(BJ)": -2.83, "rev-vdW-DF2": -2.66, "RPBE": -1.57}, {"member": "(11-20), at two bonded surface atoms (bare Al and bare N)", "note": "Its own record lists a doubt. Its reaction energy is for the product in which NH₂ goes to the Al atom and N(CH₃)₂ to the N atom, and its other values are for a path on which NH₂ goes to the N atom and N(CH₃)₂ to the Al atom.", "r²SCAN+rVV10": -2.1, "HSE06-D3(BJ)": -2.15, "rev-vdW-DF2": -1.96, "RPBE": -1.16}], "agreement": {"margin": 0.03, "all methods but RPBE": {"on_each_member's_sign": {"agree": 3, "disagree": 0}, "on_each_pair's_order": {"agree": 3, "disagree": 0}}, "all methods": {"on_each_member's_sign": {"agree": 3, "disagree": 0}, "on_each_pair's_order": {"agree": 3, "disagree": 0}}, "HSE06-D3(BJ) against r²SCAN+rVV10": {"on_each_member's_sign": {"agree": 3, "disagree": 0}, "on_each_pair's_order": {"agree": 3, "disagree": 0}, "mean_difference": -0.0333, "mean_absolute_difference_as_percent_of_the_mean_size": 1.5, "mean_absolute_difference_in_changes_between_members_as_percent_of_their_mean_size": 5.0}, "rev-vdW-DF2 against r²SCAN+rVV10": {"on_each_member's_sign": {"agree": 3, "disagree": 0}, "on_each_pair's_order": {"agree": 3, "disagree": 0}, "mean_difference": 0.157, "mean_absolute_difference_as_percent_of_the_mean_size": 7.0, "mean_absolute_difference_in_changes_between_members_as_percent_of_their_mean_size": 3.0}, "RPBE against r²SCAN+rVV10": {"on_each_member's_sign": {"agree": 3, "disagree": 0}, "on_each_pair's_order": {"agree": 3, "disagree": 0}, "mean_difference": 1.1, "mean_absolute_difference_as_percent_of_the_mean_size": 49.0, "mean_absolute_difference_in_changes_between_members_as_percent_of_their_mean_size": 31.7}}}, {"quantity": "the reaction energy, in eV", "methods_and_checks": ["Plane-wave PAW DFT on slabs in VASP 6.6.1, with no zero-point terms. A learned potential proposed the structures, r²SCAN+rVV10 converged them, and any other method is a single point on those. This sort of step missed our check against measurements. Against 3 measured activation energies of hydrides' and HCl's sticking on Si(001) and Ge(001), with zero-point terms added and the lowest of our mechanisms for each, r²SCAN+rVV10 was off by 0.33 eV on average (98% of their mean size), and too low in each. On the same structures the error was 0.26 eV (77%) in HSE06-D3(BJ), 0.21 eV (62%) in rev-vdW-DF2, 0.19 eV (57%) in RPBE. An apparent activation energy of sticking is only a rough measure of the saddle's energy from the gas. These checks, and any counts of repeated searches, are from calculations in our DFT code, another code. On our DFT code's structures for 81 cases, VASP's barriers and energies differed from that code's by a mean 0.016 eV in r²SCAN+rVV10 (1.4% of their mean size), by 0.009 eV or less in HSE06-D3(BJ) and RPBE (under 1%), and by 0.031 eV in rev-vdW-DF2 (3%). In the 38 quickest of 64 cases that were repeated whole, r²SCAN+rVV10's values differed by a median 0.013 eV (1%). But three of those searches ended with another path or site, and had values up to fourfold, or 1.5 eV, apart. RPBE has no dispersion term, so can put a state that dispersion binds, as it does a large adsorbed molecule, far too high. The methods' agreement is therefore also counted without it."], "members": [{"member": "(0001)-2×2 with metal adatoms, at an adatom and the nearest rest atom (bare Al and bare Al)", "r²SCAN+rVV10": -4.69, "HSE06-D3(BJ)": -4.69, "rev-vdW-DF2": -4.38, "RPBE": -3.81}, {"member": "(10-10), at two bonded surface atoms (bare Al and bare N)", "note": "Its own record lists a doubt.", "r²SCAN+rVV10": -2.85, "HSE06-D3(BJ)": -2.9, "rev-vdW-DF2": -2.71, "RPBE": -1.75}, {"member": "(11-20), at two bonded surface atoms (bare Al and bare N)", "note": "Its own record lists a doubt. Its reaction energy is for the product in which NH₂ goes to the Al atom and N(CH₃)₂ to the N atom, and its other values are for a path on which NH₂ goes to the N atom and N(CH₃)₂ to the Al atom.", "r²SCAN+rVV10": -2.02, "HSE06-D3(BJ)": -2.04, "rev-vdW-DF2": -1.88, "RPBE": -0.71}], "agreement": {"margin": 0.03, "all methods but RPBE": {"on_each_member's_sign": {"agree": 3, "disagree": 0}, "on_each_pair's_order": {"agree": 3, "disagree": 0}}, "all methods": {"on_each_member's_sign": {"agree": 3, "disagree": 0}, "on_each_pair's_order": {"agree": 3, "disagree": 0}}, "HSE06-D3(BJ) against r²SCAN+rVV10": {"on_each_member's_sign": {"agree": 3, "disagree": 0}, "on_each_pair's_order": {"agree": 3, "disagree": 0}, "mean_difference": -0.0233, "mean_absolute_difference_as_percent_of_the_mean_size": 0.7, "mean_absolute_difference_in_changes_between_members_as_percent_of_their_mean_size": 1.9}, "rev-vdW-DF2 against r²SCAN+rVV10": {"on_each_member's_sign": {"agree": 3, "disagree": 0}, "on_each_pair's_order": {"agree": 3, "disagree": 0}, "mean_difference": 0.197, "mean_absolute_difference_as_percent_of_the_mean_size": 6.2, "mean_absolute_difference_in_changes_between_members_as_percent_of_their_mean_size": 6.4}, "RPBE against r²SCAN+rVV10": {"on_each_member's_sign": {"agree": 3, "disagree": 0}, "on_each_pair's_order": {"agree": 3, "disagree": 0}, "mean_difference": 1.1, "mean_absolute_difference_as_percent_of_the_mean_size": 34.4, "mean_absolute_difference_in_changes_between_members_as_percent_of_their_mean_size": 16.1}}}]}